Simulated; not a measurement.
{"formula": "Cu2ZnGeS4", "space_group": "I-4", "property": "shifts of the vibrations at Γ with pressure", "method": {"name": "harmonic modes at Γ, from force constants by perturbation theory in r²SCAN, in cells with 2% less and more volume, with the shape and atoms relaxed", "program": "The DFT code, with our own scripts for the modes and their slopes", "known_error": "In our tests on 14 insulators without moments, half of 62 measured slopes, all under 10 cm⁻¹ per GPa, were met within 0.4, and nine in ten within 1.1."}, "notes": ["A Grüneisen parameter is −d ln ν/d ln V, and a slope is that times the frequency over the bulk modulus, both at zero pressure and 0 K.", "In our tests, two codes' Grüneisen parameters differed by up to 0.15 for lines above 170 cm⁻¹, and mostly by up to 0.4 for those from 90 to 150, and none under 90 was compared. For a line near 90 cm⁻¹ that pressure softens fast, they were −5.9 and −4.4.", "Polar modes are taken at their transverse frequencies.", "The remaining notes are on the crystal's structure and ground state.", "r²SCAN puts Cu's and Ag's filled d levels too high, so such a compound's gap is typically 0.6 to 1.1 eV too narrow, and can close."], "values": {"highest_mode_slope_cm-1_per_GPa": 6.5, "highest_mode_gruneisen_parameter": 1.46, "least_gruneisen_parameter_of_modes_from_50_cm-1": -0.2, "modes": [{"frequency_cm-1": 81, "symmetry": "E", "allowed_in": "Raman and infrared", "gruneisen_parameter": -0.2, "slope_cm-1_per_GPa": -0.2, "kinetic_energy_and_motion": "Cu 71%, S 15%"}, {"frequency_cm-1": 99, "symmetry": "B", "allowed_in": "Raman and infrared", "gruneisen_parameter": 0.7, "slope_cm-1_per_GPa": 0.8, "kinetic_energy_and_motion": "Cu 47%, Zn 39%"}, {"frequency_cm-1": 106, "symmetry": "B", "allowed_in": "Raman and infrared", "gruneisen_parameter": 1.4, "slope_cm-1_per_GPa": 1.8, "kinetic_energy_and_motion": "Cu 76%, Ge 17%"}, {"frequency_cm-1": 117, "symmetry": "E", "allowed_in": "Raman and infrared", "gruneisen_parameter": 0.6, "slope_cm-1_per_GPa": 0.8, "kinetic_energy_and_motion": "Zn 35%, Cu 31%, Ge 22%"}, {"frequency_cm-1": 165, "symmetry": "E", "allowed_in": "Raman and infrared", "gruneisen_parameter": 2.0, "slope_cm-1_per_GPa": 4.1, "kinetic_energy_and_motion": "Cu 49%, Ge 22%, Zn 18%"}, {"frequency_cm-1": 189, "symmetry": "B", "allowed_in": "Raman and infrared", "gruneisen_parameter": 1.42, "slope_cm-1_per_GPa": 3.2, "kinetic_energy_and_motion": "Zn 33%, Ge 28%, Cu 27%"}, {"frequency_cm-1": 254, "symmetry": "B", "allowed_in": "Raman and infrared", "gruneisen_parameter": 2.04, "slope_cm-1_per_GPa": 6.2, "kinetic_energy_and_motion": "S 76%; stretches Cu–S"}, {"frequency_cm-1": 267, "symmetry": "E", "allowed_in": "Raman and infrared", "gruneisen_parameter": 2.07, "slope_cm-1_per_GPa": 6.7, "kinetic_energy_and_motion": "S 78%; stretches Cu–S"}, {"frequency_cm-1": 297, "symmetry": "A", "allowed_in": "Raman", "gruneisen_parameter": 1.6, "slope_cm-1_per_GPa": 5.7, "kinetic_energy_and_motion": "S 100%; stretches Cu–S"}, {"frequency_cm-1": 300, "symmetry": "E", "allowed_in": "Raman and infrared", "gruneisen_parameter": 1.76, "slope_cm-1_per_GPa": 6.4, "kinetic_energy_and_motion": "S 77%, Zn 17%"}, {"frequency_cm-1": 300, "symmetry": "A", "allowed_in": "Raman", "gruneisen_parameter": 1.56, "slope_cm-1_per_GPa": 5.7, "kinetic_energy_and_motion": "S 100%; stretches Cu–S"}, {"frequency_cm-1": 339, "symmetry": "B", "allowed_in": "Raman and infrared", "gruneisen_parameter": 1.6, "slope_cm-1_per_GPa": 6.5, "kinetic_energy_and_motion": "S 88%"}, {"frequency_cm-1": 341, "symmetry": "A", "allowed_in": "Raman", "gruneisen_parameter": 1.41, "slope_cm-1_per_GPa": 5.8, "kinetic_energy_and_motion": "S 100%; stretches Ge–S"}, {"frequency_cm-1": 358, "symmetry": "E", "allowed_in": "Raman and infrared", "gruneisen_parameter": 1.47, "slope_cm-1_per_GPa": 6.4, "kinetic_energy_and_motion": "S 73%, Ge 27%; stretches Ge–S"}, {"frequency_cm-1": 367, "symmetry": "B", "allowed_in": "Raman and infrared", "gruneisen_parameter": 1.46, "slope_cm-1_per_GPa": 6.5, "kinetic_energy_and_motion": "S 74%, Ge 26%; stretches Ge–S"}], "bulk_modulus_GPa": 83, "percent_change_of_axes_for_1_percent_of_volume": {"a": 0.34, "c": 0.31}}, "structure": {"cell": {"a": 5.308, "c": 10.526}, "sites": [["Cu", "2a", 0, 0, 0], ["Cu", "2c", 0, 0.5, 0.25], ["Zn", "2b", 0, 0, 0.5], ["Ge", "2d", 0, 0.5, 0.75], ["S", "8g", 0.2423, 0.2501, 0.8729]], "relaxed_in": "r²SCAN", "starting_structure": "a calculated one from the Materials Cloud three-dimensional crystals database, as copied in the data set Massive Atomic Diversity"}, "ground_state": {"method": "r²SCAN", "program": "dft", "energy_above_hull_meV_per_atom": 0, "magnetic_order": "none"}, "notes_on_the_results": {"notes": ["A separate calculation of its harmonic spectrum, by frozen waves, found no imaginary mode at its own wavevectors."]}, "run_times": {"this_property": ["r²SCAN relaxation in a fixed cell, 5 runs (8 atoms, 245 k-points): from 8 s (1 step) to 13 s (3 steps) on 16 vCPUs (AMD EPYC), summing to 53 s.", "r²SCAN DFPT Γ-point phonons with their ground state, 3 runs (8 atoms, 144 k-points): 19 to 30 s each on 16 vCPUs, summing to 69 s.", "Together these used 33 vCPU-minutes."]}}